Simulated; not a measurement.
{"formula": "Cr4SiSe8", "space_group": "F-43m", "property": "effective masses", "method": {"name": "r²SCAN without spin–orbit coupling or phonons, as the bare bands' conductivity masses, averaged over each edge's carriers at 300 K", "program": "The DFT code and BoltzTraP2 26.3.1", "known_error": "We have no test on magnets or on bands as narrow as its holes', whose masses depend strongly on the functional, and whose real carriers often hop as small polarons."}, "notes": ["The distance to the next band is the least at one k-point, among the states within 0.1 eV of the edge.", "The masses are averaged over magnetic domains.", "The moments are held in their order, which a real crystal may have lost at 300 K. Another order, even of nearly the same energy, can halve or double a heavy mass.", "The remaining notes are on the crystal's structure and ground state.", "r²SCAN can choose the wrong magnetic order, or give one to a crystal that really has none."], "caution": "Some of these results are doubtful; see the notes after them.", "structure": {"cell": {"a": 10.414}, "sites": [["Cr", "16e", 0.3825, 0.3825, 0.3825], ["Si", "4a", 0, 0, 0], ["Se", "16e", 0.1294, 0.1294, 0.1294], ["Se", "16e", 0.6183, 0.6183, 0.6183]], "relaxed_in": "r²SCAN", "starting_structure": "a calculated one, made by putting other elements into a structure from the Materials Project or the Crystallography Open Database and relaxing it with the learned potential PET-OMat"}, "values": {"electron_mass_mₑ": 0.27, "electron_density_of_states_mass_mₑ": 0.25, "effective_density_of_conduction_states_at_300_K_per_cm3": 3.1e+18, "distance_to_the_next_conduction_band_of_its_spin_eV": 0.68, "hole_mass_mₑ": 4.8, "hole_density_of_states_mass_mₑ": 7.8, "effective_density_of_valence_states_at_300_K_per_cm3": 5.5e+20, "distance_to_the_next_valence_band_of_its_spin_eV": 0.0}, "ground_state": {"method": "r²SCAN", "program": "dft", "energy_above_hull_meV_per_atom": 40, "magnetic_order": "antiferromagnetic"}, "notes_on_the_results": {"notes": ["The real crystal may be a metal, without these band edges.", "The magnetic cell is twice as large as the crystal's primitive cell. That folds the bands, so the next band can be the same one, brought from another wavevector.", "The remaining notes are on the crystal's structure and ground state.", "Without a U, the gap in r²SCAN of a compound with moments on an open d shell can be several times too narrow."]}, "run_times": {"this_property": ["r²SCAN single point with band energies, 7 runs (26 atoms, 216 k-points, spin-polarised): from 43 s (bands at 1 k-point) to 7.1 min (bands at 320 k-points) on 16 vCPUs (AMD EPYC), summing to 22 min.", "BoltzTraP2, band interpolation and Boltzmann transport (26 atoms, 12 bands, 213 irreducible k-points): 7 s on 4 vCPUs (AMD EPYC).", "Together these used 5.9 vCPU-hours."]}}